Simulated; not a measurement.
{"film": "CoAl", "face": "CoAl(110)", "precursor": "Co(iPr-amd)2", "co_reactants": ["AlH3(N(CH3)3)"], "abbreviations": {"HiPr-amd": "N,N'-diisopropylacetamidine, C8H18N2", "iPr-amd": "N,N'-diisopropylacetamidinate, C8H17N2"}, "about": "A calculated cycle of thermal atomic layer deposition (ALD), in growth on one face of the film itself, so it says nothing of nucleation on another material. Its values are calculated, and use a measurement only where they say so. The precursor and the process may never have been tried, and volatility wasn't calculated. * marks an adsorbed species, (g) a gas and (s) a solid. Formulas show which atoms are joined, and no multiple bonds.", "caveat": "In rev-vdW-DF2's tests of this slab with Cl, CO and an adatom, a finer k-mesh than the energies' moved an energy of adsorption by up to 0.02 eV (0.8%), a wider cell (where the site was the same) by 0.006 eV (0.3%), and more held layers by 0.04 eV (1.9%), where the percentages are of those energies' mean size. The clean slab has no moment in rev-vdW-DF2, but r²SCAN+rVV10 has a magnetic state that is 41 meV an atom lower, which isn't used.", "series": ["Thermal ALD on CoAl(110) with AlH3(N(CH3)3), in which the metal's precursor changes", "Thermal ALD on CoAl(110) from Co(iPr-amd)2, in which the co-reactant changes", "Thermal ALD from Co(iPr-amd)2 and AlH3(N(CH3)3), in which the film or its face changes"], "conditions": "Co(iPr-amd)2 at 10 Pa for 2 s, then AlH3(N(CH3)3) at 100 Pa for 10 s, each followed by 5 s in vacuum.", "method": {"slab": "The slab was cut from the crystal at rev-vdW-DF2's lattice (a = 2.839 Å), and is 6.2 Å thick, with its lowest 50% of atoms held and Al and Co outermost. It's the face that NiAl and RhAl have lowest in rev-vdW-DF2, and its surface energy is 5% above that of CoAl's own lowest, (210), at the middle of the film's range of chemical potentials.", "dft": "Plane-wave PAW DFT in our DFT code. Each adsorbed fragment and each step was calculated alone on a slab about 11 to 14 Å wide. Learned potentials proposed poses and paths, and rev-vdW-DF2 gave the structures and the adsorbates' harmonic vibrations. r²SCAN+rVV10, optB88-vdW and RPBE are single points on those. optB88-vdW is close kin to rev-vdW-DF2, so their agreement shows little. RPBE has no dispersion, and can leave a molecule unbound on those structures, which acts as a false barrier to its landing, so its kinetics means little for bulky precursors. r²SCAN+rVV10 would make this slab a magnet, so for states with a moment it ran without spin, and rev-vdW-DF2's change with spin was added. ", "network": "The steps were listed by rule: the loss of each ligand, the scissions of small fragments, chosen transfers of H and of ligands, and the ways to volatile products. A step outside that list may be faster. A metal complex or silane that any of our cycles doses is taken only in the pose in which it lands, even where a step makes it on the face. Some have a form that is lower by 0.2 to about 2 eV, so such a step can be far too slow. A larger ligand breaks down only by the one or two routes that a rough search with the learned potential PET-MAD found easiest, and takes H in one order. That choice matters: for one Ru precursor, adding other cycles' carbon fragments cut the growth 7 to 600 times, and the precursor's own deposition thousands of times. The co-reactant by itself runs on all this cycle's steps, which depend on the precursor's ligands, so its own deposit, and whether growth counts as self-limited, can differ greatly between cycles on one face.", "rates": "Harmonic transition-state theory, on the adsorbates' own modes less a saddle's lowest, with those under 50 cm⁻¹ raised to that, and ideal gases with their full entropy. There's no tunnelling, and equivalent paths count once. Diffusion and a molecule's landing in its adsorbed state are assumed to have no barrier. An atom joins or leaves a solid, with no barrier, as a bare adatom. On a flat face a lone one usually lies well above the solid, so the last ligand may leave more easily at a real step or island. A metal atom can also do so with one of the face's O, as at a kink, and in a further run with one halogen. Either can give etching, which may or may not be real. Where DFT's layers of a compound film's own elements, or of Al or Zn, gather into islands, atoms also pass straight between those and the solids, which can speed etching as well as growth, though a step's values are a lone adatom's. Other atoms first have to leave theirs.", "simulation": "Our own mean-field rate equations, with 15 sites a nm² and nothing fitted to measurements, ran from the clean face for up to 100 cycles. Residues can go on building up for thousands, so even a growth that isn't marked as still changing may later fall, or stop. By-products never return, one with a metal, Si or B but no C or H leaves no faster than its vapour pressure in that functional allows (where it isn't also a reactant, and the calculated solids and 100 Pa of O2 can make it up; RPBE's is often many powers of ten above the others', and can give false etching), and the face keeps its structure. In a cycle, residues stay on top and block the face, and a solid that their chemical potentials favour is only noted. The precursor was also run by itself, on the steps that all its cycles on this face share, and once more with its metal's carbides, nitrides, oxides and phosphides free to grow and one atomic layer of the film within reach. Any carbon of its own can also become graphite, with no barrier, in a third such run, and in no other. In those three its own O, and its N except on a nitride, are crowded as its other fragments are. No other solid has a surface of its own, so the model can miss the growth of an oxide that ends a real window. The cycles ended sooner only where they repeated exactly, or were very slow to integrate. Any others are marked as still changing if their deposit varied by over 5% plus 0.005 atoms a nm² in the last 30, unless they swing. A swing's mean can depend on the time steps. The metal and each calculated compound of the film's two elements can grow, with no barrier to nucleation or to mixing, though a bare metal atom reaches a compound only through its pure solid, and one atomic layer of the earlier film can react in each cycle, or in the whole of a reactant's run by itself. Many windows rest on that depth. Bare foreign adatoms that are under 1e-20 a site name no solid, unless the face also holds islands of them, or bare carbon chains.", "crowding": "A fragment's binding weakens as in DFT's layers of it, or of one with the same two or more atoms other than H, and steeply beyond the densest, which a small cell can make too sharp for a large ligand. Any other, and NH3, is raised by the layer's spreading pressure times its van der Waals footprint, and if it's volatile by at most its binding. Any attraction in DFT's layers is left out, unless single atoms gather into islands. A gas with a calculated vapour pressure counts as volatile above 1e-4 Pa, a sharp switch that can itself start or stop the growth. Only this cycle's own layers lend their curves, so another cycle on this face may crowd the same fragment differently. A molecule that may lie on top of the layer takes almost no room, so one that evaporates slowly can pile up past a layer. A metal complex's saddle is raised as its reactants are, and any other by the mean of its two sides. There are no hydrogen bonds between unlike species, so NH3 and H2O are hindered too much. In 5678 of our rev-vdW-DF2 calculations of a fragment or a saddle in a layer of another, made after this rule was chosen, the mean rise was 0.52 eV, and 0.80 eV by this rule, whose mean error was 0.50 eV (77% of the rises' mean size). 40% of those layers were of O, CO, Cl or F, and 75% on pure metals. A full layer can jam, since a step's products need their whole size in it, which can give a false lack of growth. Growth can be very sensitive to those sizes: making one residue 7% smaller cut one cycle's a hundredfold, and giving fragments that differ only in H their own sizes, in place of one, moved some onsets by over 200 K, in several functionals alike. The model also assumes that H crowds only H, that bare metal atoms crowd only each other, that a co-reactant's own O, N, halogen, Si, B, Al or Zn species crowd only each other (but for O beside a halide or oxide precursor), and that all the rest crowd each other. In DFT's layers those groups do crowd each other. The assumption stands in for a real layer's defects and for reactions on top of it, so the groups' amounts can add up to more than a real face holds. One further run has a single group. Where a layer was calculated in two cells, and its lone fragment binds more strongly in the wider one than in the narrower, that gain is left out, as is any smaller repulsion. Once off its Al, the alane's amine is crowded with the precursor's residues, on its own layer's curve, but is raised by at most its binding."}, "checks_against_measurements": ["This model missed our pass mark against published processes (70% of each outcome right, and temperatures within 50 K, better than guessing their median and 75% in order). So did an earlier version, whose cases guided its changes. It ran at its own doses, on flat faces, and is fitted to no case, but wasn't built blind to any. Growth counted, self-limited or not, at any temperature that the paper tried, unless one foreign solid stayed favoured. The figures are rev-vdW-DF2's. Its new cases are too few for a pass. Of 6 processes that grew the metal, it grew it in 3, but all of those are just old cases with one more dose. In 6 that grew an oxide or a nitride, it grew no metal, but nothing else either. For 7 precursors, its temperatures of decomposition were a mean 219 K from the published ones (42% of the absolute temperature; +162 K with its sign), or 120 K (23%; +40 K) if their carbon can become graphite, against 85 K for guessing their median. Many of the published ones are only upper bounds, and one is disputed. On the old cases, which are no test of the changes, it grew the metal in 19 of the 24 that did (RPBE in 4, and rev-vdW-DF2 in 2 if every adsorbate crowds every other), and wrongly in 3 of the 11 that didn't. It was off by 78 K (16%; +58 K) in 18 lowest reported temperatures of growth, against 47 K for guessing, and by 267 K (50%; +255 K) in 8 of decomposition, or 126 K (24%; +37 K) with graphite, against 86 K. Temperatures outside 50 to 650 °C count as those ends, and without graphite 9 of the 15 precursors didn't decompose below 650 °C. Most of the processes that grew the metal burn the ligands of Ru, Rh or Ir, and none confirms the model's growth from a chloride, or of a silicide or an aluminide.", "Against the tabulated enthalpies of 26 whole reactions of 12 precursors (halides, carbonyls and RuO₄), for each molecule of precursor, the mean absolute error was 1.57 eV (47% of the mean size) in rev-vdW-DF2, 1.59 (47%) in r²SCAN+rVV10, 1.94 (57%) in optB88-vdW and 1.76 (52%) in RPBE. Every one was too far uphill in every method, so the methods' spread doesn't show this error. VASP repeated three of them in all but RPBE, and was a further 0.05 to 0.36 eV uphill (2% to 13% of the error). In rev-vdW-DF2, 93 differences between them of over 0.3 eV (5.1 on average) were 15% off, and 95% had the right sign. So rev-vdW-DF2 missed our pass mark (0.5 eV and 15%). For 3 that burn two precursors' ligands, the mean absolute error was 5.53 eV (8.9% of the mean size) in rev-vdW-DF2, 4.46 (7.1%) in r²SCAN+rVV10, 5.67 (9.1%) in optB88-vdW and 4.88 (7.8%) in RPBE. So rev-vdW-DF2 missed our pass mark (the same).", "Against 15 barriers of small molecules on Ru, Rh, Ir and NiAl, derived from measurements (three are those of functionals that match molecular beams, one of them RPBE), the mean absolute error was 0.41 eV (46% of the mean size) in rev-vdW-DF2, 0.50 (55%) in r²SCAN+rVV10, 0.35 (39%) in optB88-vdW and 0.16 (18%) in RPBE. On average rev-vdW-DF2 put the 7 from the gas 0.56 eV (77%) too low, the 5 splittings on the surface 0.29 eV (31%) too low and the 3 recombinations 0.28 eV (22%) too high. In rev-vdW-DF2, 29 differences between them of over 0.2 eV (0.87 on average) were 58% off, and 86% had the right sign. So rev-vdW-DF2 missed our pass mark (0.2 eV and 25%, with differences under 50% off and 85% right in sign). RPBE met it. Trends between faces are barely tested. No measured case had a halogen, a precursor or a large ligand, or was on Mo or a silicide.", "Against 9 binding energies of H, O and small molecules on Ru, Rh and Ir, derived from measurements, the mean absolute error was 0.33 eV (29% of the mean size) in rev-vdW-DF2, 0.49 (43%) in r²SCAN+rVV10, 0.33 (29%) in optB88-vdW and 0.29 (25%) in RPBE. In rev-vdW-DF2, all of them were too strong. RPBE's error is mostly that of NH₃ and two alkanes, which it binds too weakly or not at all. In rev-vdW-DF2, 7 differences between them of over 0.2 eV (0.61 on average) were 25% off, and 100% had the right sign. So rev-vdW-DF2 missed our pass mark (0.2 eV and 25%, with differences under 50% off and 85% right in sign). Trends between faces are barely tested. No measured case had a halogen, a precursor or a large ligand, or was on Mo or a compound."], "this_network": {"fragments": 85, "steps": {"with a saddle": 117, "with an estimated top": 2}, "layers": 15}, "how_steps_are_given": "Each functional's list is the reaction energy and the barrier (electronic, in eV), and log10 of the rate constant per second at 200, 300 and 400 °C. All are for the bare face, and count from reactants that lie apart, so crowding changes them. A rate is the constant times each reactant's coverage, and a landing's is for one site at its dose's pressure. The bonds and the prefactor are rev-vdW-DF2's, and the prefactor goes with the electronic barrier at 300 °C. The lists of fastest steps rank only scissions, chosen transfers and desorption, and not additions or most other reverse steps, which may be faster.", "cycle": {"simulation": "rev-vdW-DF2's at 400 °C", "outcome": "the cycles deposit an excess of the co-reactant's metal, with solid C favoured; the co-reactant by itself, from the clean face, goes on depositing its own metal", "route": "A closed route for one unit of film, which doesn't run at any useful rate. It's pieced together from the commonest steps in any of that simulation's cycles, with a preference for taking up a co-reactant and for ordinary by-products.", "net": {"reaction": "Co(iPr-amd)2(g) + AlH3(N(CH3)3)(g) → CoAl(s) + 2 CH3CN(g) + 6 C2H4(g) + 3 HCN(g) + 13/2 H2(g)", "electronic energy, and free energy at 200, 300 and 400 °C with each gas at 1 bar, in eV": {"rev-vdW-DF2": [11.49, -1.55, -3.84, -6.14], "r²SCAN+rVV10": [13.54, 0.51, -1.79, -4.09], "optB88-vdW": [11.28, -1.75, -4.05, -6.35], "RPBE": [8.2, -4.83, -7.13, -9.43]}, "agreement": "The functionals agree on the sign at 300 °C, where they differ by up to 5.34 eV, or 127% of its mean size.", "by_other_methods": {"about": "Enthalpy at 298 K, partly from measurement. The gases and the solid's free atoms are in each method, in Gaussians, with rev-vdW-DF2's vibrations. The atoms condense by their elements' measured enthalpies of sublimation (CRC Handbook, 2000), and a compound forms from its elements in rev-vdW-DF2. It has no spin–orbit coupling, whose lowering of a heavy atom would put deposition further downhill. No rate or simulation uses it. Against the tabulated enthalpies of 12 reductions of gaseous halides and oxides by H₂, the mean absolute error was 0.46 eV (20% of the mean size) in ωB97M-V, 0.55 (23%) in ωB97M(2) and 0.35 (15%) in CCSD(T). So ωB97M-V missed our pass mark (0.5 eV and 15%). On the 26 reactions by which the slabs' methods were checked, the mean absolute error was 0.72 eV (21% of the mean size) in ωB97M-V, 0.85 (25%) in ωB97M(2) and 0.32 (9.4%) in CCSD(T). On the 3 that burn ligands, the mean absolute error was 1.68 eV (2.7% of the mean size) in ωB97M-V, 1.68 (2.7%) in ωB97M(2) and 0.32 (2.1%) in CCSD(T) (on the 1 that gave a value). No scored case had Rh or Ir. The double hybrid ωB97M(2) can break down on Ni and Co complexes: it gives 4.0 eV for Ni(CO)4 → Ni + 4 CO, over twice CCSD(T)'s 1.9. No scored case had Co.", "enthalpy_at_25_°C_eV": {"ωB97M-V": 10.03, "ωB97M(2)": 10.03}}}, "doses": [{"dose": "Co(iPr-amd)2", "sum": "16/7 Co2Al9(s) + Co(iPr-amd)2(g) → 39/7 CoAl(s) + 15 AlH* + 2 CH3CN(g) + 13/2 H2(g) + 6 C2* + 2 N*", "steps": [{"step": "Co(iPr-amd)2(g) → Co(iPr-amd)2*", "rev-vdW-DF2": [-2.75, 0.0, 3.6, 3.6, 3.6], "r²SCAN+rVV10": [-2.15, 0.0, 3.6, 3.6, 3.6], "optB88-vdW": [-2.95, 0.0, 3.6, 3.6, 3.6], "RPBE": [0.74, 0.74, -12.5, -11.1, -10.1]}, {"step": "Co(iPr-amd)2* → Co(CH3CH(CH2)NC(CH3)NCH(CH3)CH3)(iPr-amd)* + H*", "rev-vdW-DF2": [-1.08, 0.47, 5.8, 6.5, 7.0], "r²SCAN+rVV10": [-1.19, 9.4, 9.5, 9.6], "optB88-vdW": [-0.88, 0.77, 2.6, 3.9, 4.8], "RPBE": [-0.44, 1.42, -4.3, -1.8, -0.1], "bonds_at_the_saddle": "C–H 1.48 Å", "log10_prefactor": 10.7}, {"step": "Co(CH3CH(CH2)NC(CH3)NCH(CH3)CH3)(iPr-amd)* → Co(iPr-amd)* + CH3CH(CH2)NC(CH3)NCH(CH3)CH3*", "rev-vdW-DF2": [-0.95, 0.93, 2.8, 4.5, 5.7], "r²SCAN+rVV10": [0.73, 4.9, 6.2, 7.1], "optB88-vdW": [-0.77, 1.02, 1.8, 3.7, 5.0], "RPBE": [-1.05, 1.17, 0.2, 2.4, 3.9], "bonds_at_the_saddle": "Co–N 2.42 Å", "log10_prefactor": 12.7}, {"step": "Co(iPr-amd)* → Co* + iPr-amd*", "rev-vdW-DF2": [-0.01, 0.48, 7.7, 8.6, 9.3], "r²SCAN+rVV10": [0.7, 5.4, 6.8, 7.7], "optB88-vdW": [0.06, 0.45, 8.0, 8.9, 9.5], "RPBE": [0.39, 0.42, 8.0, 8.8, 9.4], "bonds_at_the_saddle": "Co–N 2.45 Å", "log10_prefactor": 12.9}, {"step": "iPr-amd* → CH3CH(CH2)NC(CH3)NCH(CH3)CH3* + H*", "rev-vdW-DF2": [-0.71, 0.37, 10.4, 10.9, 11.3], "r²SCAN+rVV10": [-0.93, 0.28, 11.4, 11.7, 11.9], "optB88-vdW": [-0.59, 0.47, 9.4, 10.0, 10.5], "RPBE": [-0.55, 0.43, 9.7, 10.3, 10.7], "bonds_at_the_saddle": "C–H 1.45 Å", "log10_prefactor": 14.1}, {"step": "CH3CH(CH2)NC(CH3)NCH(CH3)CH3* → CH3CH(CH)NC(CH3)NCH(CH3)CH3* + H*", "times": "2", "rev-vdW-DF2": [-0.18, 0.38, 10.3, 10.9, 11.3], "r²SCAN+rVV10": [-0.18, 0.39, 10.2, 10.7, 11.1], "optB88-vdW": [0.42, 9.9, 10.5, 10.9], "RPBE": [0.43, 9.7, 10.4, 10.8], "bonds_at_the_saddle": "C–H 1.68 Å", "log10_prefactor": 14.2}, {"step": "CH3CH(CH)NC(CH3)NCH(CH3)CH3* → CH3CH(CH3)NC(CH3)N* + CH3CHCH*", "times": "2", "rev-vdW-DF2": [-0.6, 0.83, 5.7, 7.0, 8.0], "r²SCAN+rVV10": [-0.53, 0.9, 4.9, 6.4, 7.5], "optB88-vdW": [-0.66, 0.83, 5.6, 7.0, 8.0], "RPBE": [-1.08, 0.8, 5.9, 7.3, 8.2], "bonds_at_the_saddle": "C–N 2.12 Å", "log10_prefactor": 14.3}, {"step": "CH3CH(CH3)NC(CH3)N* → CH3CH(CH2)NC(CH3)N* + H*", "times": "2", "rev-vdW-DF2": [-0.48, 0.53, 7.6, 8.3, 8.9], "r²SCAN+rVV10": [-0.89, 10.0, 10.3, 10.5], "optB88-vdW": [-0.23, 0.72, 5.6, 6.7, 7.4], "RPBE": [0.87, 4.0, 5.4, 6.3], "bonds_at_the_saddle": "C–H 1.47 Å", "log10_prefactor": 13.0}, {"step": "CH3CH(CH2)NC(CH3)N* → CH3C(N)NCH(CH2)CH2* + H*", "times": "2", "rev-vdW-DF2": [0.0, 1.05, 3.4, 5.1, 6.3], "r²SCAN+rVV10": [1.0, 4.0, 5.6, 6.7], "optB88-vdW": [0.12, 1.17, 2.1, 4.1, 5.4], "RPBE": [0.28, 1.31, 0.6, 2.8, 4.3], "bonds_at_the_saddle": "C–H 1.52 Å", "log10_prefactor": 14.3}, {"step": "CH3C(N)NCH(CH2)CH2* → CH3C(N)NCH(CH)CH2* + H*", "times": "2", "rev-vdW-DF2": [0.47, 9.3, 10.0, 10.5], "r²SCAN+rVV10": [-0.15, 0.5, 8.9, 9.7, 10.3], "optB88-vdW": [-0.1, 0.52, 8.7, 9.5, 10.1], "RPBE": [-0.09, 0.52, 8.7, 9.5, 10.1], "bonds_at_the_saddle": "C–H 1.72 Å", "log10_prefactor": 14.1}, {"step": "CH3C(N)NCH(CH)CH2* → CH3C(N)N* + CH2CHCH*", "times": "2", "rev-vdW-DF2": [-0.43, 0.64, 7.1, 8.2, 9.0], "r²SCAN+rVV10": [-0.36, 0.66, 6.8, 8.0, 8.8], "optB88-vdW": [-0.46, 0.59, 7.6, 8.6, 9.3], "RPBE": [-0.61, 0.58, 7.7, 8.7, 9.4], "bonds_at_the_saddle": "C–N 2.10 Å", "log10_prefactor": 13.8}, {"step": "CH3C(N)N* → CH3CN* + N*", "times": "2", "rev-vdW-DF2": [-0.44, 1.26, 1.0, 3.2, 4.8], "r²SCAN+rVV10": [-0.68, 1.21, 3.7, 5.2], "optB88-vdW": [-0.37, 1.23, 1.3, 3.5, 5.1], "RPBE": [-0.32, 1.25, 1.0, 3.3, 4.9], "bonds_at_the_saddle": "C–N 2.03 Å", "log10_prefactor": 14.3}, {"step": "CH2CHCH* → CHCHCH* + H*", "times": "2", "rev-vdW-DF2": [-0.19, 0.41, 9.5, 10.1, 10.5], "r²SCAN+rVV10": [-0.3, 0.32, 10.5, 10.9, 11.2], "optB88-vdW": [-0.18, 0.43, 9.4, 10.0, 10.4], "RPBE": [0.07, 0.54, 8.2, 9.0, 9.6], "bonds_at_the_saddle": "C–H 1.64 Å", "log10_prefactor": 13.7}, {"step": "CH3CHCH* → CH3CHC* + H*", "times": "2", "rev-vdW-DF2": [-0.48, 0.35, 11.0, 11.5, 11.9], "r²SCAN+rVV10": [-0.59, 0.38, 10.8, 11.3, 11.7], "optB88-vdW": [-0.43, 0.36, 10.9, 11.5, 11.8], "RPBE": [-0.44, 11.4, 11.9, 12.2], "bonds_at_the_saddle": "C–H 1.56 Å", "log10_prefactor": 14.6}, {"step": "CHCHCH* → C2H2* + CH*", "times": "2", "rev-vdW-DF2": [-0.81, 0.38, 9.1, 9.8, 10.3], "r²SCAN+rVV10": [-1.02, 0.29, 10.0, 10.6, 11.0], "optB88-vdW": [-0.74, 0.45, 8.3, 9.2, 9.8], "RPBE": [-0.9, 0.26, 10.3, 10.8, 11.2], "bonds_at_the_saddle": "C–C 1.86 Å", "log10_prefactor": 13.1}, {"step": "CH3CHC* → CH3CC* + H*", "times": "2", "rev-vdW-DF2": [-0.17, 0.75, 6.9, 8.1, 9.0], "r²SCAN+rVV10": [-0.23, 0.76, 6.8, 8.0, 8.9], "optB88-vdW": [0.8, 6.4, 7.7, 8.6], "RPBE": [-0.1, 0.79, 6.5, 7.8, 8.7], "bonds_at_the_saddle": "C–H 1.44 Å", "log10_prefactor": 14.7}, {"step": "CH3CC* → CH2CC* + H*", "times": "2", "rev-vdW-DF2": [0.12, 0.99, 3.4, 4.9, 6.0], "r²SCAN+rVV10": [0.1, 1.0, 3.2, 4.8, 5.9], "optB88-vdW": [1.05, 2.7, 4.4, 5.5], "RPBE": [0.19, 1.15, 1.6, 3.5, 4.8], "bonds_at_the_saddle": "C–H 1.59 Å", "log10_prefactor": 13.6}, {"step": "CH2CC* → CHCC* + H*", "times": "2", "rev-vdW-DF2": [0.03, 0.83, 4.7, 6.0, 6.9], "r²SCAN+rVV10": [-0.09, 0.77, 5.3, 6.5, 7.3], "optB88-vdW": [0.1, 0.95, 3.4, 4.9, 6.0], "RPBE": [0.39, 1.12, 3.3, 4.6], "bonds_at_the_saddle": "C–H 1.62 Å", "log10_prefactor": 13.2}, {"step": "CH3CN* → CH3CN(g)", "times": "2", "rev-vdW-DF2": [2.17, 2.17, -5.2, -1.4, 1.4], "r²SCAN+rVV10": [2.52, 2.52, -9.0, -4.4, -1.3], "optB88-vdW": [2.06, 2.06, -4.2, -0.5, 2.1], "RPBE": [1.17, 1.17, 5.4, 7.4, 8.8], "log10_prefactor": 17.7}, {"step": "CHCC* → C2* + CH*", "times": "2", "rev-vdW-DF2": [-0.06, 0.77, 4.9, 6.3, 7.3], "r²SCAN+rVV10": [-0.04, 0.78, 4.9, 6.3, 7.2], "optB88-vdW": [-0.09, 0.81, 4.5, 6.0, 7.0], "RPBE": [-0.08, 0.68, 5.9, 7.2, 8.0], "bonds_at_the_saddle": "C–C 1.98 Å", "log10_prefactor": 13.1}, {"step": "1/4 Co2Al9(s) → 1/4 Co2Al5(s) + Al*", "times": "64/7", "reaction_energy_eV": {"rev-vdW-DF2": -0.45, "r²SCAN+rVV10": -0.48, "optB88-vdW": -0.46, "RPBE": -0.25}}, {"step": "1/3 Co2Al5(s) → 2/3 CoAl(s) + Al*", "times": "48/7", "reaction_energy_eV": {"rev-vdW-DF2": -0.29, "r²SCAN+rVV10": -0.3, "RPBE": -0.08}}, {"step": "C2H2* → CHC* + H*", "times": "2", "rev-vdW-DF2": [0.25, 1.17, 2.9, 4.8, 6.2], "r²SCAN+rVV10": [0.3, 1.26, 1.9, 4.0, 5.5], "optB88-vdW": [0.25, 1.21, 2.4, 4.5, 5.9], "RPBE": [0.32, 1.18, 2.8, 4.7, 6.2], "bonds_at_the_saddle": "C–H 1.58 Å", "log10_prefactor": 15.1}, {"step": "CHC* → C2* + H*", "times": "2", "rev-vdW-DF2": [0.28, 1.3, 0.7, 2.9, 4.5], "r²SCAN+rVV10": [0.32, 1.34, 0.3, 2.6, 4.2], "optB88-vdW": [0.27, 1.33, 0.4, 2.6, 4.2], "RPBE": [0.35, 1.34, 0.2, 2.5, 4.1], "bonds_at_the_saddle": "C–H 1.62 Å", "log10_prefactor": 14.3}, {"step": "CH* → C* + H*", "times": "4", "rev-vdW-DF2": [0.9, 4.3, 5.9, 6.9], "r²SCAN+rVV10": [-0.25, 0.85, 4.9, 6.3, 7.3], "optB88-vdW": [-0.1, 0.95, 3.8, 5.4, 6.6], "RPBE": [0.11, 1.14, 1.8, 3.8, 5.2], "bonds_at_the_saddle": "C–H 1.53 Å", "log10_prefactor": 13.8}, {"step": "Al* + H* → AlH*", "times": "15", "rev-vdW-DF2": [0.25, 0.4, 9.3, 10.0, 10.6], "r²SCAN+rVV10": [0.26, 0.43, 9.0, 9.8, 10.4], "optB88-vdW": [0.39, 9.4, 10.1, 10.6], "RPBE": [0.08, 0.38, 9.5, 10.2, 10.7], "bonds_at_the_saddle": "Al–H 2.10 Å", "log10_prefactor": 13.6}, {"step": "2 C* → C2*", "times": "2", "rev-vdW-DF2": [0.5, 1.68, -4.3, -1.2, 1.0], "r²SCAN+rVV10": [0.77, 1.94, -7.0, -3.5, -1.0], "optB88-vdW": [0.38, 1.67, -4.2, -1.1, 1.1], "RPBE": [0.2, 1.73, -4.9, -1.7, 0.6], "bonds_at_the_saddle": "C–C 2.00 Å", "log10_prefactor": 13.6}, {"step": "2 H* → H2*, with no saddle by assumption", "times": "13/2", "note": "Many starts of H2* fell apart as they relaxed on the learned potential PET-MAD, so the simulation lets it split and rejoin with no saddle, beside any path that has one. DFT didn't test that.", "reaction_energy_eV": {"rev-vdW-DF2": 1.43, "r²SCAN+rVV10": 1.67, "optB88-vdW": 1.3, "RPBE": 1.2}}, {"step": "H2* → H2(g)", "times": "13/2", "rev-vdW-DF2": [0.04, 0.04, 11.6, 11.5, 11.4], "r²SCAN+rVV10": [0.04, 0.04, 11.7, 11.6, 11.5], "optB88-vdW": [0.05, 0.05, 11.5, 11.4, 11.3], "RPBE": [0.0, 0.0, 12.1, 11.9, 11.8], "log10_prefactor": 11.9}, {"step": "Co* → Co(s)", "note": "r²SCAN+rVV10's energy is left out, since the adatom's borrowed change with spin wouldn't cancel against the solid's own. That functional's simulation still uses it.", "reaction_energy_eV": {"rev-vdW-DF2": -0.96, "optB88-vdW": -0.91, "RPBE": -0.7}}, {"step": "Co(s) + Al* → CoAl(s)", "reaction_energy_eV": {"rev-vdW-DF2": -0.65, "r²SCAN+rVV10": -0.53, "optB88-vdW": -0.62, "RPBE": -0.77}}]}, {"dose": "AlH3(N(CH3)3)", "sum": "32/7 CoAl(s) + AlH3(N(CH3)3)(g) + 15 AlH* + 6 C2* + 2 N* → 16/7 Co2Al9(s) + 6 C2H4(g) + 3 HCN(g)", "steps": [{"step": "AlH3(N(CH3)3)(g) → AlH3(N(CH3)3)*", "rev-vdW-DF2": [-3.44, 0.0, 4.9, 4.9, 4.9], "r²SCAN+rVV10": [-3.92, 0.0, 4.9, 4.9, 4.9], "optB88-vdW": [-3.29, 0.0, 4.9, 4.9, 4.9], "RPBE": [-2.48, 0.0, 4.9, 4.9, 4.9]}, {"step": "AlH3(N(CH3)3)* → AlH3* + N(CH3)3*", "rev-vdW-DF2": [0.28, 0.77, 6.4, 7.8, 8.7], "r²SCAN+rVV10": [0.37, 0.88, 5.3, 6.9, 7.9], "optB88-vdW": [0.28, 0.76, 6.5, 7.9, 8.8], "RPBE": [0.38, 0.59, 8.3, 9.4, 10.1], "bonds_at_the_saddle": "Al–N 3.66 Å", "log10_prefactor": 14.6}, {"step": "N(CH3)3* → CH3N(CH2)CH3* + H*", "rev-vdW-DF2": [-0.44, 0.56, 7.8, 8.6, 9.2], "r²SCAN+rVV10": [-0.64, 0.46, 8.9, 9.5, 10.0], "optB88-vdW": [-0.25, 0.69, 6.5, 7.5, 8.2], "RPBE": [-0.1, 0.8, 5.2, 6.5, 7.4], "bonds_at_the_saddle": "C–H 1.44 Å", "log10_prefactor": 13.5}, {"step": "CH3N(CH2)CH3* → CH3N(CH)CH3* + H*", "rev-vdW-DF2": [0.23, 11.7, 12.0, 12.2], "r²SCAN+rVV10": [-0.28, 0.25, 11.4, 11.8, 12.0], "optB88-vdW": [-0.29, 0.26, 11.3, 11.7, 11.9], "RPBE": [-0.29, 0.26, 11.4, 11.7, 12.0], "bonds_at_the_saddle": "C–H 1.64 Å", "log10_prefactor": 14.0}, {"step": "CH3N(CH)CH3* → CH3N(C)CH3* + H*", "rev-vdW-DF2": [-1.17, 11.6, 11.9, 12.1], "r²SCAN+rVV10": [-1.36, 0.06, 12.7, 12.8, 12.8], "optB88-vdW": [-1.09, 0.2, 11.3, 11.6, 11.8], "RPBE": [-1.29, 0.17, 11.6, 11.9, 12.1], "bonds_at_the_saddle": "C–H 1.15 Å", "log10_prefactor": 13.3}, {"step": "CH3N(C)CH3* → CH3N(C)CH2* + H*", "rev-vdW-DF2": [1.37, -0.1, 2.2, 3.8], "r²SCAN+rVV10": [0.26, 1.38, -0.1, 2.2, 3.8], "optB88-vdW": [0.41, 1.49, -1.3, 1.2, 3.0], "RPBE": [0.49, 1.55, -2.0, 0.7, 2.5], "bonds_at_the_saddle": "C–H 1.44 Å", "log10_prefactor": 14.3}, {"step": "CH3N(C)CH2* → CH3NC* + CH2*", "rev-vdW-DF2": [-0.28, 0.94, 4.0, 5.6, 6.8], "r²SCAN+rVV10": [-0.55, 0.94, 3.9, 5.6, 6.7], "optB88-vdW": [-0.22, 0.93, 4.1, 5.7, 6.9], "RPBE": [-0.17, 0.96, 3.7, 5.4, 6.6], "bonds_at_the_saddle": "N–C 1.96 Å", "log10_prefactor": 13.9}, {"step": "AlH3* → AlH2* + H*", "rev-vdW-DF2": [0.01, 13.0, 13.1, 13.1], "r²SCAN+rVV10": [-0.15, 0.02, 13.0, 13.1, 13.1], "optB88-vdW": [0.02, 13.0, 13.1, 13.1], "RPBE": [0.01, 13.0, 13.1, 13.1], "bonds_at_the_saddle": "Al–H 2.23 Å", "log10_prefactor": 13.2}, {"step": "CH3NC* → CH2NC* + H*", "rev-vdW-DF2": [1.14, 1.6, 3.4, 4.7], "r²SCAN+rVV10": [0.21, 1.17, 1.3, 3.1, 4.5], "optB88-vdW": [0.17, 1.2, 0.9, 2.9, 4.2], "RPBE": [0.1, 1.34, -0.5, 1.6, 3.2], "bonds_at_the_saddle": "C–H 1.70 Å", "log10_prefactor": 13.5}, {"step": "CH2NC* → CN* + CH2*", "rev-vdW-DF2": [-0.41, 0.68, 5.7, 6.9, 7.7], "r²SCAN+rVV10": [-0.77, 0.57, 6.8, 7.8, 8.5], "optB88-vdW": [-0.32, 0.73, 5.2, 6.4, 7.3], "RPBE": [-0.07, 0.87, 3.6, 5.2, 6.2], "bonds_at_the_saddle": "N–C 1.79 Å", "log10_prefactor": 12.8}, {"step": "AlH2* → AlH* + H*", "rev-vdW-DF2": [-0.11, 0.03, 13.0, 13.1, 13.1], "r²SCAN+rVV10": [-0.08, 0.04, 13.0, 13.1, 13.1], "optB88-vdW": [-0.09, 0.04, 13.0, 13.1, 13.1], "RPBE": [-0.09, 0.04, 13.0, 13.1, 13.1], "bonds_at_the_saddle": "Al–H 2.32 Å", "log10_prefactor": 13.3}, {"step": "AlH* → Al* + H*", "times": "16", "rev-vdW-DF2": [-0.25, 11.8, 12.1, 12.3], "r²SCAN+rVV10": [-0.26, 11.8, 12.0, 12.2], "optB88-vdW": [0.23, 11.1, 11.4, 11.7], "RPBE": [-0.08, 0.3, 10.3, 10.8, 11.2], "bonds_at_the_saddle": "Al–H 2.10 Å", "log10_prefactor": 13.5}, {"step": "CH2* → CH* + H*", "times": "2", "rev-vdW-DF2": [-0.65, 0.05, 12.9, 12.9, 12.9], "r²SCAN+rVV10": [-0.65, 0.06, 12.8, 12.8, 12.9], "optB88-vdW": [-0.65, 0.06, 12.7, 12.8, 12.8], "RPBE": [-0.62, 0.06, 12.8, 12.8, 12.9], "bonds_at_the_saddle": "C–H 1.50 Å", "log10_prefactor": 13.3}, {"step": "CN* + H* → HCN*", "times": "3", "rev-vdW-DF2": [0.03, 1.0, 2.5, 4.3, 5.7], "r²SCAN+rVV10": [0.03, 1.07, 1.7, 3.7, 5.1], "optB88-vdW": [0.02, 1.03, 2.2, 4.1, 5.4], "RPBE": [0.11, 0.99, 2.5, 4.4, 5.7], "bonds_at_the_saddle": "C–H 1.41 Å", "log10_prefactor": 13.1}, {"step": "HCN* → HCN(g)", "times": "3", "rev-vdW-DF2": [2.29, 2.29, -6.8, -2.6, 0.3], "r²SCAN+rVV10": [2.67, 2.67, -10.8, -5.9, -2.5], "optB88-vdW": [2.17, 2.17, -5.5, -1.6, 1.2], "RPBE": [1.47, 1.47, 1.9, 4.6, 6.4], "log10_prefactor": 17.5}, {"step": "C2* + H* → CHC*", "times": "6", "rev-vdW-DF2": [-0.28, 1.02, 2.3, 4.2, 5.5], "r²SCAN+rVV10": [-0.32, 1.02, 2.3, 4.2, 5.5], "optB88-vdW": [-0.27, 1.06, 1.8, 3.8, 5.2], "RPBE": [-0.35, 0.99, 2.5, 4.4, 5.7], "bonds_at_the_saddle": "C–H 1.62 Å", "log10_prefactor": 13.1}, {"step": "CHC* + H* → CH2C*", "times": "6", "rev-vdW-DF2": [0.02, 0.92, 3.8, 5.5, 6.7], "r²SCAN+rVV10": [0.06, 0.96, 3.3, 5.1, 6.4], "optB88-vdW": [0.0, 0.95, 3.4, 5.2, 6.5], "RPBE": [0.81, 4.9, 6.4, 7.5], "bonds_at_the_saddle": "C–H 1.48 Å", "log10_prefactor": 13.6}, {"step": "CH2C* + H* → CH2CH*", "times": "6", "rev-vdW-DF2": [0.51, 0.88, 3.4, 5.1, 6.2], "r²SCAN+rVV10": [0.62, 1.01, 2.1, 4.0, 5.3], "optB88-vdW": [0.47, 0.86, 3.6, 5.2, 6.4], "RPBE": [0.46, 0.91, 3.1, 4.8, 6.0], "bonds_at_the_saddle": "C–H 1.58 Å", "log10_prefactor": 12.8}, {"step": "CH2CH* + H* → C2H4*", "times": "6", "rev-vdW-DF2": [0.2, 0.5, 7.4, 8.4, 9.1], "r²SCAN+rVV10": [0.22, 0.52, 7.3, 8.3, 9.0], "optB88-vdW": [0.18, 0.52, 7.3, 8.3, 9.0], "RPBE": [0.51, 7.4, 8.3, 9.0], "bonds_at_the_saddle": "C–H 1.70 Å", "log10_prefactor": 12.8}, {"step": "C2H4* → C2H4(g)", "times": "6", "rev-vdW-DF2": [1.4, 1.4, 2.4, 5.0, 6.7], "r²SCAN+rVV10": [1.69, 1.69, -0.7, 2.4, 4.5], "optB88-vdW": [1.25, 1.25, 4.0, 6.3, 7.8], "RPBE": [0.61, 0.61, 10.8, 11.9, 12.6], "log10_prefactor": 17.2}, {"step": "H* + N* → NH*", "times": "2", "rev-vdW-DF2": [0.18, 1.57, -3.1, -0.2, 1.8], "r²SCAN+rVV10": [0.3, 1.77, -5.3, -2.0, 0.3], "optB88-vdW": [0.12, 1.55, -2.9, -0.1, 2.0], "RPBE": [0.02, 1.44, -1.8, 0.9, 2.8], "bonds_at_the_saddle": "N–H 1.56 Å", "log10_prefactor": 13.6}, {"step": "CH* + NH* → CHNH*", "times": "2", "rev-vdW-DF2": [0.26, 1.16, 0.4, 2.6, 4.1], "r²SCAN+rVV10": [0.29, 1.21, -0.1, 2.2, 3.7], "optB88-vdW": [0.27, 1.16, 0.4, 2.6, 4.1], "RPBE": [0.19, 1.16, 0.4, 2.6, 4.2], "bonds_at_the_saddle": "C–N 1.87 Å", "log10_prefactor": 12.8}, {"step": "CHNH* → CNH* + H*", "times": "2", "rev-vdW-DF2": [-0.01, 0.99, 4.0, 5.7, 6.8], "r²SCAN+rVV10": [-0.09, 1.05, 3.4, 5.1, 6.4], "optB88-vdW": [0.06, 1.03, 3.6, 5.3, 6.5], "RPBE": [-0.05, 1.04, 3.4, 5.2, 6.4], "bonds_at_the_saddle": "C–H 1.46 Å", "log10_prefactor": 14.3}, {"step": "CNH* → CN* + H*", "times": "2", "rev-vdW-DF2": [-0.46, 0.62, 8.1, 9.0, 9.6], "r²SCAN+rVV10": [-0.54, 0.67, 7.5, 8.5, 9.3], "optB88-vdW": [-0.48, 0.63, 8.0, 8.9, 9.6], "RPBE": [-0.39, 0.62, 8.1, 9.0, 9.6], "bonds_at_the_saddle": "N–H 1.44 Å", "log10_prefactor": 14.4}, {"step": "2/7 CoAl(s) + Al* → 1/7 Co2Al9(s)", "times": "16", "reaction_energy_eV": {"rev-vdW-DF2": 0.38, "r²SCAN+rVV10": 0.4, "optB88-vdW": 0.4, "RPBE": 0.17}}]}]}, "competing_reactions": {"fastest_steps_of_each_reactant_and_ligand": {"Co(iPr-amd)2*": [{"step": "Co(iPr-amd)2* → Co(CH3CH(CH2)NC(CH3)NCH(CH3)CH3)(iPr-amd)* + H*", "values": "as above"}, {"step": "Co(iPr-amd)2* → Co(iPr-amd)* + iPr-amd*", "note": "Its top is the highest of several saddles.", "rev-vdW-DF2": [-1.31, 0.62, 4.1, 5.2, 5.9], "r²SCAN+rVV10": [7.4, 7.9, 8.2], "optB88-vdW": [-1.06, 0.81, 2.1, 3.5, 4.5], "RPBE": [-0.94, 1.41, -4.3, -1.8, 0.0], "bonds_at_the_saddle": "Co–N 2.64 Å", "log10_prefactor": 10.6}, {"step": "Co(iPr-amd)2* → Co(iPr-amd)2(g)", "rev-vdW-DF2": [2.75, 2.75, -8.0, -2.9, 0.6], "r²SCAN+rVV10": [2.15, 2.15, -1.6, 2.4, 5.1], "optB88-vdW": [2.95, 2.95, -10.2, -4.7, -0.9], "RPBE": [-0.74, 0.0, 13.0, 13.1, 13.1], "log10_prefactor": 21.3}], "AlH3(N(CH3)3)*": [{"step": "AlH3(N(CH3)3)* → AlH2(N(CH3)3)* + H*", "rev-vdW-DF2": [-0.15, 0.04, 13.0, 13.1, 13.1], "r²SCAN+rVV10": [-0.28, 0.05, 12.9, 13.0, 13.0], "optB88-vdW": [-0.03, 0.05, 12.9, 12.9, 13.0], "RPBE": [-0.1, 0.04, 13.0, 13.1, 13.1], "bonds_at_the_saddle": "Al–H 2.31 Å", "log10_prefactor": 13.4}, {"step": "AlH3(N(CH3)3)* → AlH3* + N(CH3)3*", "values": "as above"}, {"step": "AlH3(N(CH3)3)* → AlH3(N(CH3)3)(g)", "rev-vdW-DF2": [3.44, 3.44, -18.8, -12.6, -8.3], "r²SCAN+rVV10": [3.92, 3.92, -24.0, -16.8, -11.9], "optB88-vdW": [3.29, 3.29, -17.3, -11.3, -7.2], "RPBE": [2.48, 2.48, -8.6, -4.1, -1.1], "log10_prefactor": 17.6}], "iPr-amd*": [{"step": "iPr-amd* → CH3CH(CH2)NC(CH3)NCH(CH3)CH3* + H*", "values": "as above"}], "N(CH3)3*": [{"step": "N(CH3)3* → N(CH3)3(g)", "rev-vdW-DF2": [0.93, 0.93, 7.6, 9.1, 10.2], "r²SCAN+rVV10": [0.97, 0.97, 7.2, 8.8, 9.9], "optB88-vdW": [1.02, 1.02, 6.7, 8.4, 9.5], "RPBE": [0.07, 0.07, 13.0, 13.1, 13.1], "log10_prefactor": 17.3}, {"step": "N(CH3)3* → CH3N(CH2)CH3* + H*", "values": "as above"}]}, "the_precursor_alone": {"about": "One dose and purge of the precursor on the clean face at 400 °C, in rev-vdW-DF2's simulation.", "gases_given_off_less_taken_up_per_nm2": {"H2(g)": 7.7, "CH3CN(g)": 0.91, "Co(iPr-amd)2(g)": -0.53, "HCN(g)": 0.05}, "left_on_each_nm2": {"C2*": 2.2, "CN*": 1.2, "C*": 1.0, "Co*": 0.21}, "one_of_its_routes": "Co(iPr-amd)2(g) → Co(s) + 2 CH3CN(g) + 14 H2(g) + 4 C2* + 2 CN* + 2 C*", "steps": [{"step": "Co(iPr-amd)2(g) → Co(iPr-amd)2*", "values": "as above"}, {"step": "Co(iPr-amd)2* → Co(CH3CH(CH2)NC(CH3)NCH(CH3)CH3)(iPr-amd)* + H*", "values": "as above"}, {"step": "Co(CH3CH(CH2)NC(CH3)NCH(CH3)CH3)(iPr-amd)* → Co(iPr-amd)* + CH3CH(CH2)NC(CH3)NCH(CH3)CH3*", "values": "as above"}, {"step": "Co(iPr-amd)* → Co* + iPr-amd*", "values": "as above"}, {"step": "iPr-amd* → CH3CH(CH2)NC(CH3)NCH(CH3)CH3* + H*", "values": "as above"}, {"step": "CH3CH(CH2)NC(CH3)NCH(CH3)CH3* → CH3CH(CH)NC(CH3)NCH(CH3)CH3* + H*", "times": "2", "values": "as above"}, {"step": "CH3CH(CH)NC(CH3)NCH(CH3)CH3* → CH3CH(CH3)NC(CH3)N* + CH3CHCH*", "times": "2", "values": "as above"}, {"step": "CH3CH(CH3)NC(CH3)N* → CH3CH(CH2)NC(CH3)N* + H*", "times": "2", "values": "as above"}, {"step": "CH3CH(CH2)NC(CH3)N* → CH3C(N)NCH(CH2)CH2* + H*", "times": "2", "values": "as above"}, {"step": "CH3C(N)NCH(CH2)CH2* → CH3C(N)NCH(CH)CH2* + H*", "times": "2", "values": "as above"}, {"step": "CH3C(N)NCH(CH)CH2* → CH3C(N)N* + CH2CHCH*", "times": "2", "values": "as above"}, {"step": "CH3C(N)N* → CH3CN* + N*", "times": "2", "values": "as above"}, {"step": "CH2CHCH* → CHCHCH* + H*", "times": "2", "values": "as above"}, {"step": "CH3CHCH* → CH3CHC* + H*", "times": "2", "values": "as above"}, {"step": "CHCHCH* → C2H2* + CH*", "times": "2", "values": "as above"}, {"step": "CH3CHC* → CH3CC* + H*", "times": "2", "values": "as above"}, {"step": "CH3CC* → CH2CC* + H*", "times": "2", "values": "as above"}, {"step": "CH2CC* → CHCC* + H*", "times": "2", "values": "as above"}, {"step": "CH3CN* → CH3CN(g)", "times": "2", "values": "as above"}, {"step": "CHCC* → C2* + CH*", "times": "2", "values": "as above"}, {"step": "C2H2* → CHC* + H*", "times": "2", "values": "as above"}, {"step": "CHC* → C2* + H*", "times": "2", "values": "as above"}, {"step": "CH* → C* + H*", "times": "4", "values": "as above"}, {"step": "C* + N* → CN*", "times": "2", "rev-vdW-DF2": [0.11, 2.07, -8.5, -4.7, -2.0], "r²SCAN+rVV10": [0.22, 2.3, -11.0, -6.7, -3.7], "optB88-vdW": [0.06, 2.01, -7.9, -4.2, -1.6], "RPBE": [-0.34, 1.9, -6.7, -3.2, -0.8], "bonds_at_the_saddle": "C–N 1.89 Å", "log10_prefactor": 13.5}, {"step": "2 H* → H2*, with no saddle by assumption", "times": "14", "values": "as above"}, {"step": "H2* → H2(g)", "times": "14", "values": "as above"}, {"step": "Co* → Co(s)", "values": "as above"}]}, "by_thermodynamics": {"about": "Each reactant's most favourable overall reaction by itself or with the film, whatever its rate, among the calculated solids and this network's gases, by rev-vdW-DF2's free energy at 300 °C.", "Co(iPr-amd)2": {"reaction": "4 CoAl(s) + Co(iPr-amd)2(g) → 4 AlN(s) + 5 Co(s) + 15/2 C(s) + 17/2 CH4(g)", "electronic energy, and free energy at 200, 300 and 400 °C with each gas at 1 bar, in eV": {"rev-vdW-DF2": [-12.08, -17.25, -18.17, -19.05], "r²SCAN+rVV10": [-13.03, -18.2, -19.11, -20.0], "optB88-vdW": [-12.96, -18.13, -19.04, -19.93], "RPBE": [-10.82, -15.99, -16.9, -17.79]}, "agreement": "The functionals agree on the sign at 300 °C, where they differ by up to 2.21 eV, or 12% of its mean size."}, "AlH3(N(CH3)3)": {"reaction": "AlH3(N(CH3)3)(g) → AlN(s) + 3 CH4(g)", "electronic energy, and free energy at 200, 300 and 400 °C with each gas at 1 bar, in eV": {"rev-vdW-DF2": [-4.87, -5.97, -6.21, -6.44], "r²SCAN+rVV10": [-5.29, -6.39, -6.63, -6.86], "optB88-vdW": [-4.94, -6.04, -6.27, -6.5], "RPBE": [-4.98, -6.09, -6.32, -6.55]}, "agreement": "The functionals agree on the sign at 300 °C, where they differ by up to 0.42 eV, or 7% of its mean size."}}, "decomposition_in_the_gas": {"method": "Single points in Gaussian bases in our DFT code, on PBE0-D3(BJ) structures, for the single steps that a search with the learned potential OrbMol-v2 found likeliest. Saddles have transition-state theory's rates, and bonds that break without one a ceiling, from rejoining at every collision. The rates are for 10 Pa of the vapour in 100 Pa of N2, and are forward ones alone, so less is lost where the products rejoin. Surfaces, chains and routes of several steps aren't counted, and can be far faster. Against 5 measured rates of silanes' and aluminium alkyls' eliminations at high pressure, the rates were off by a mean factor of 18.1 in ωB97M-V, 19.8 in PBE0-D3(BJ) and 86.0 in r²SCAN-D4. As free-energy barriers, in ωB97M-V, 8 differences between them of over 0.2 eV (0.68 on average) were 29% off, and 100% had the right sign. So ωB97M-V missed our pass mark (tenfold, with differences under 50% off and 85% right in sign). No transition metal's rate was checked, nor the slowing at low pressure. These rates aren't in the simulation.", "Co(iPr-amd)2": {"fastest_at_400_°C": "Co(iPr-amd)2 → CoH(iPr-amd) + CH3CH(CH3)NC(CH3)NC(CH3)CH3", "log10 of the calculated channels' forward rate per second at 200, 300 and 400 °C": {"ωB97M-V": [-5.5, -2.3, 0.0], "PBE0-D3(BJ)": [-6.2, -1.9, 0.3], "r²SCAN-D4": [-5.7, -0.9, 1.3], "ωB97M(2)": [-6.5, -2.5, -0.1]}}, "AlH3(N(CH3)3)": {"fastest_at_400_°C": "AlH3(N(CH3)3) → AlH3 + N(CH3)3", "log10 of a ceiling on the calculated channels' forward rate per second at 200, 300 and 400 °C": {"ωB97M-V": [2.3, 4.2, 5.3], "PBE0-D3(BJ)": [2.3, 4.2, 5.3], "r²SCAN-D4": [2.0, 4.1, 5.2], "ωB97M(2)": [2.2, 4.2, 5.3], "CCSD(T)": [2.1, 4.1, 5.3]}}}}, "simulated_growth": {"about": "Simulated every 25 °C. Growth is the metal's atoms a nm² in the last cycle, and counts from 0.15. It's unlimited, as in chemical vapour deposition, if it's over 30 or if a dose of the precursor by itself still deposits over a quarter as much after 200 to 1,900 s of it, on the shared steps, which lack any traps or routes that this cycle's add. That deposit may then still be changing, by tenfold or more. What one reactant deposits otherwise is named at about that share, and etching is a net loss of the metal. Such rates assume an endless supply of gas. Self-limited growth needn't be saturated, since the cycle may clear the residues that stop a reactant by itself. A window is where growth is self-limited, the metal's share of the deposit is within 9 at.% of the film's, the precursor doesn't go on depositing with its residues, and no foreign solid is named. One is named only if it's favoured at the end of every dose (in unlimited growth, of the precursor's), among the elements and the incomplete set of compounds, nearly all binary, that were calculated. The face also has to hold over one atom a nm² of each of its foreign elements, even if only in whole ligands, so a solid may be favoured within a window too. Of several, the one that gains most for each of its atoms is named, though another may be more stable. All four functionals put every checked deposition from a halide, a carbonyl or RuO4 too far uphill, by about half of its enthalpy's mean size, so a lack of growth, or etching, may be false even where they agree.", "doubt": "As the precursor lands, a ligand already lets go of much of its hold on the metal, so its binding includes that, and its first barriers aren't those of the whole molecule. Whether a search finds such a form is partly chance, and can make similar precursors' binding differ by over 2 eV. The precursor's carbon has no sink in the model's main runs, so any that stays shuts the face, and limits the growth by assumption. A lack of deposition by the precursor alone, or a window's upper end, is therefore no sign that it's stable. In the other limit, if its carbon can also become graphite with no barrier, which may be too easy, the precursor alone first goes on depositing at 475 °C in rev-vdW-DF2. Only bare C atoms and chains become graphite, so any other fragments can jam the face, and delay that by over 100 K. Each functional takes free Co(iPr-amd)2 at its own lowest spin, with 1 unpaired electron in rev-vdW-DF2, but 3 in r²SCAN+rVV10 and 3 in RPBE. On the face they all began from rev-vdW-DF2's spin, so one that favours another may bind it too weakly, by up to several tenths of an eV.", "rev-vdW-DF2": {"outcomes": {"50 to 375 °C": "the cycles deposit an excess of the co-reactant's metal, with solid AlN favoured; the co-reactant by itself, from the clean face, goes on depositing its own metal", "400 to 650 °C": "the cycles deposit an excess of the co-reactant's metal, with solid C favoured; the co-reactant by itself, from the clean face, goes on depositing its own metal"}, "°C": [100, 150, 200, 250, 300, 350, 400], "Co in a cycle": [0, 0, 0.0081, 0.015, 0, 0, 0.0052], "Al in a cycle": [1100000, 8800000, 83000, 350000, 2000000, 9800000, 11000000], "Co from the precursor alone, with no sink for its carbon": [0, 0, 0, 0, 0, 0, 0], "Co from the precursor alone, if its residues can form solids, and its carbon graphite, with no barrier": [0, 0.014, 0.0054, 0, 0, 0.008, 0.0084], "atoms from AlH3(N(CH3)3) alone, in one dose after a long exposure of the clean face": [1100000, 8800000, 83000, 350000, 2000000, 9800000, 11000000], "C left in broken ligands by its first dose": [13, 13, 12, 10, 8.7, 7.7, 6.6]}, "r²SCAN+rVV10": {"outcomes": {"50 to 500 °C": "the cycles deposit an excess of the co-reactant's metal, with solid AlN favoured; the co-reactant by itself, from the clean face, goes on depositing its own metal", "525 to 650 °C": "the cycles deposit an excess of the co-reactant's metal, with solid C favoured; the co-reactant by itself, from the clean face, goes on depositing its own metal"}, "°C": [100, 150, 200, 250, 300, 350, 400], "Co in a cycle": [0, 0, 0, 0, 0, 0, 0], "Al in a cycle": [45000, 740000, 4300000, 2900000, 17000, 81000, 410000], "Co from the precursor alone, with no sink for its carbon": [0, 0, 0, 0, 0, 0, 0], "Co from the precursor alone, if its residues can form solids, and its carbon graphite, with no barrier": [0, 0, 0.0099, 0, 0, 0, 0], "atoms from AlH3(N(CH3)3) alone, in one dose after a long exposure of the clean face": [46000, 770000, 4300000, 2900000, 17000, 81000, 410000], "C left in broken ligands by its first dose": [15, 13, 13, 12, 9.0, 7.3, 5.6]}, "optB88-vdW": {"outcomes": {"50 to 400 °C": "the cycles deposit an excess of the co-reactant's metal, with solid AlN favoured; the co-reactant by itself, from the clean face, goes on depositing its own metal", "425 °C": "the cycles deposit an excess of the co-reactant's metal, off the film's composition, with solid AlN favoured; the co-reactant by itself, from the clean face, goes on depositing its own metal", "450 to 525 °C": "the cycles deposit an excess of the co-reactant's metal, off the film's composition, with solid C favoured; the co-reactant by itself, from the clean face, goes on depositing its own metal", "550 to 650 °C": "the cycles deposit an excess of the co-reactant's metal, with solid C favoured; the co-reactant by itself, from the clean face, goes on depositing its own metal"}, "°C": [100, 150, 200, 250, 300, 350, 400], "Co in a cycle": [0, 0, 0.0083, 0.0074, 0.028, 0.053], "Al in a cycle": [1400000, 11000000, 220000, 1100000, 5800000, 11000000, 11000000], "Co from the precursor alone, with no sink for its carbon": [0, 0, 0, 0, 0, 0, 0], "Co from the precursor alone, if its residues can form solids, and its carbon graphite, with no barrier": [0, 0.017, 0.0068, 0, 0, 0.0054, 0.024], "atoms from AlH3(N(CH3)3) alone, in one dose after a long exposure of the clean face": [1400000, 11000000, 220000, 1100000, 5800000, 11000000, 11000000], "C left in broken ligands by its first dose": [12, 13, 12, 8.7, 8.1, 7.6, 7.4]}, "RPBE": {"outcomes": {"50 to 500 °C": "the cycles deposit an excess of the co-reactant's metal; the co-reactant by itself, from the clean face, goes on depositing its own metal", "525 to 650 °C": "the cycles deposit an excess of the co-reactant's metal, with solid C favoured; the co-reactant by itself, from the clean face, goes on depositing its own metal"}, "°C": [100, 150, 200, 250, 300, 350, 400], "Co in a cycle": [0, 0, 0, 0, 0, 0, 0], "Al in a cycle": [73, 1900, 31000, 310000, 2100000, 10000000, 11000000], "Co from the precursor alone, with no sink for its carbon": [0, 0, 0, 0, 0, 0, 0], "Co from the precursor alone, if its residues can form solids, and its carbon graphite, with no barrier": [0, 0, 0, 0, 0, 0, 0], "atoms from AlH3(N(CH3)3) alone, in one dose after a long exposure of the clean face": [73, 1900, 31000, 310000, 2100000, 10000000, 11000000], "C left in broken ligands by its first dose": [0, 0, 0, 0, 0, 0, 0]}, "rev-vdW-DF2, if every adsorbate crowds every other": {"50 °C": "the cycles deposit an excess of the co-reactant's metal; the co-reactant by itself, from the clean face, goes on depositing its own metal", "75 to 275 °C": "the cycles deposit an excess of the co-reactant's metal, with solid AlN favoured; the co-reactant by itself, from the clean face, goes on depositing its own metal", "300 to 650 °C": "the cycles deposit an excess of the co-reactant's metal; the co-reactant by itself, from the clean face, goes on depositing its own metal"}}, "one_simulated_cycle": {"about": "Cycle 3 of rev-vdW-DF2's simulation at 400 °C, on each nm². Only the largest amounts are given.", "doses": [{"dose": "Co(iPr-amd)2", "gases_given_off_less_taken_up": {"H2(g)": 0.26, "HCN(g)": 0.057, "N(CH3)3(g)": 0.035, "CH3CN(g)": 0.0058, "Co(iPr-amd)2(g)": -0.0052}, "left_after_its_purge": {"Al*": 14, "C2*": 2.9, "AlH*": 1.2, "C*": 0.89, "CN*": 0.6}, "change_in_solids": {"Al(s)": 0.47}}, {"dose": "AlH3(N(CH3)3)", "gases_given_off_less_taken_up": {"H2(g)": 16000000, "AlH3(N(CH3)3)(g)": -11000000, "N(CH3)3(g)": 11000000, "HCN(g)": 200, "C2H4(g)": 200, "CH4(g)": 7.0, "CH3CN(g)": 2.3}, "left_after_its_purge": {"Al*": 14, "C2*": 2.9, "AlH*": 1.6, "C*": 0.82, "CN*": 0.67, "Al(N(CH3)3)*": 0.057}, "change_in_solids": {"Al(s)": 11000000}}]}, "simulated_window_up_to_400_°C": {"rev-vdW-DF2": "none", "r²SCAN+rVV10": "none", "optB88-vdW": "none", "RPBE": "none", "agreement": "No functional has one.", "rev-vdW-DF2, if every adsorbate crowds every other": "none"}}